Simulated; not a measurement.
{"formula": "NbRhSn", "space_group": "F-43m", "property": "lattice thermal conductivity", "of": {"temperature_K": 300}, "method": {"name": "the phonons' Boltzmann equation with three-phonon, four-phonon and isotope scattering, and wave-like tunnelling between branches, on forces from r²SCAN", "program": "Our DFT code, phono3py 4.13 and FourPhonon 1.3, with our own scripts for the force constants", "known_error": "In our test of r²SCAN near 300 K on 44 crystals that are bonded in three dimensions, it lay typically 13% above single crystals' measured values and 50% above polycrystals', and one in ten was off by a factor of 2."}, "notes": ["The conductivity is a mean over directions, for the perfect lattice as it is at 0 K, whether or not that survives to this temperature.", "The force constants were fitted to the forces in 78 randomly displaced supercells, with Born charges found by perturbation theory in our DFT code with r²SCAN.", "The strongest bonds set the cubic forces' share, which says little of a loosely held atom.", "The carriers' medians are weighted by the heat that each mode carries, and that of the free path needn't be the product of the other two. These medians follow whichever modes still carry the heat, so more scattering can raise them.", "Branches are counted from the lowest at each wavevector.", "The phonons' mesh has 4,913 wavevectors, and a listed mode's share of the heat is that of all its equivalent wavevectors together. The modes nearest Γ also stand for the longer waves that the mesh misses, so their shares, and those of the lowest frequencies, depend on the mesh.", "The grains' walls are taken to scatter every phonon.", "The crystal is taken as perfectly ordered, and any mixing of its elements on one kind of site, as in a solid solution, would usually lower the conductivity, and greatly if their masses differ widely.", "Wavevectors q are in the reciprocal axes of the conventional cell.", "The values leave out spin–orbit coupling.", "The remaining notes are on the crystal's structure and ground state.", "In an intermetallic compound, boride, carbide or silicide of a transition metal, the gap in r²SCAN can be too wide as well as too narrow."], "caution": "The crystal's structure or ground state is in some doubt; see the notes after the results.", "structure": {"cell": {"a": 6.165}, "sites": [["Nb", "4a", 0, 0, 0], ["Rh", "4c", 0.25, 0.25, 0.25], ["Sn", "4b", 0.5, 0.5, 0.5]], "relaxed_in": "r²SCAN", "starting_structure": "a calculated one from the Open Quantum Materials Database"}, "values": {"conductivity_W_per_m_K": 18, "isotopically_pure_conductivity_W_per_m_K": 18, "conductivity_in_100_nm_grains_W_per_m_K": 9.5, "frequency_below_which_heat_is_carried_in_100_nm_grains_cm-1": {"50%": 96, "90%": 180}, "percent_of_heat_by_the_lowest_three_branches_in_100_nm_grains": 82, "lattice_thermal_diffusivity_mm2_per_s": 9.0, "isochoric_heat_capacity_MJ_per_m3_K": 1.99, "heat_carriers": {"median_free_path_nm": 72, "median_speed_km_per_s": 2.7, "median_lifetime_ps": 22, "percent_of_heat_capacity_that_carries_half_the_heat": 2.0}, "frequency_below_which_heat_is_carried_cm-1": {"50%": 72, "90%": 166}, "percent_of_heat_by_frequency_cm-1": {"0 to 20": 9, "20 to 40": 17, "40 to 60": 17, "60 to 80": 14, "80 to 100": 14, "100 to 120": 9, "120 to 140": 6, "140 to 160": 3, "160 to 180": 5, "180 to 200": 3, "over 200": 2}, "percent_of_heat_by_branch": {"1": 24, "2": 28, "3": 38, "4": 5, "5": 2, "6": 2, "7 to 9": 2}, "modes_that_carry_the_most_heat": [{"branch": 3, "at": "q = (1/17, 1/17, 1/17)", "equivalent_wavevectors": 8, "frequency_cm-1": 30, "speed_km_per_s": 5.4, "lifetime_ps": 170, "percent_of_heat": 5.9}, {"branch": 3, "at": "q = (3/17, 1/17, 1/17)", "equivalent_wavevectors": 24, "frequency_cm-1": 57, "speed_km_per_s": 5.2, "lifetime_ps": 59, "percent_of_heat": 4.0}, {"branch": 2, "at": "q = (1/17, 1/17, 1/17)", "equivalent_wavevectors": 8, "frequency_cm-1": 15, "speed_km_per_s": 2.8, "lifetime_ps": 370, "percent_of_heat": 3.3}, {"branch": 1, "at": "q = (1/17, 1/17, 1/17)", "equivalent_wavevectors": 8, "frequency_cm-1": 15, "speed_km_per_s": 2.8, "lifetime_ps": 370, "percent_of_heat": 3.3}, {"branch": 3, "at": "q = (2/17, 0, 0)", "equivalent_wavevectors": 6, "frequency_cm-1": 34, "speed_km_per_s": 5.3, "lifetime_ps": 120, "percent_of_heat": 2.8}, {"branch": 3, "at": "q = (2/17, 2/17, 0)", "equivalent_wavevectors": 12, "frequency_cm-1": 49, "speed_km_per_s": 5.2, "lifetime_ps": 68, "percent_of_heat": 2.5}, {"branch": 2, "at": "q = (3/17, 1/17, 1/17)", "equivalent_wavevectors": 24, "frequency_cm-1": 30, "speed_km_per_s": 2.8, "lifetime_ps": 76, "percent_of_heat": 1.4}, {"branch": 1, "at": "q = (3/17, 1/17, 1/17)", "equivalent_wavevectors": 24, "frequency_cm-1": 29, "speed_km_per_s": 2.8, "lifetime_ps": 77, "percent_of_heat": 1.4}], "heat_capacity_weighted_anharmonic_linewidth_percent_of_frequency": 0.47, "cubic_forces_at_classical_thermal_displacements_percent_of_harmonic": 13, "four_phonon_percent_of_heat_carrying_phonons_scattering": 4, "tunnelling_percent_of_conductivity": 0}, "ground_state": {"method": "r²SCAN", "program": "our DFT code", "energy_above_hull_meV_per_atom": 0, "magnetic_order": "none"}, "repeats": [{"of": "the phonons' Boltzmann equation", "report": ["Lattice thermal conductivity at 300 K: 18.3 W/(m K), as a mean over directions. phono3py solved the phonons' Boltzmann equation with three-phonon and isotope scattering, and FourPhonon's rates of four-phonon scattering. The force constants were fitted to the forces of VASP's r²SCAN in 74 randomly displaced supercells, with Born charges found by perturbation theory in our DFT code with r²SCAN. VASP repeated the displaced supercells, on our DFT code's structure, and its restoring forces differ by 0.3%. The whole fit was made again, to its forces alone. Of VASP's pairs of runs, 2 failed, and are left out.", "The heat capacity is 1.99 MJ/(m³ K). In displacements as large as classical thermal motion's, the cubic forces are 13% of the harmonic ones. The strongest bonds set that figure, which says little of a loosely held atom. Over all the modes, most of which carry little heat, the phonons' widths are on average 0.5% of their frequencies. Four-phonon collisions make 4% of the scattering of those that carry the heat.", "Half of the heat is carried by phonons below 71 cm⁻¹, and nine tenths below 164, in a spectrum that reaches 262. Half is carried by free paths of over 74 nm, in modes that hold 1.9% of the heat capacity. Half is carried by phonons that are faster than 2.7 km/s, and half by those that live longer than 23 ps. These medians follow whichever modes still carry the heat, so more scattering can raise them.", "It would be 4% higher without four-phonon scattering, 3% higher with one isotope of each element, and 2% lower by relaxation times, which treat every collision as resisting the flow. Tunnelling between modes gives under 0.5% of it. Our own correction for the longest sound waves, which phono3py's mesh samples poorly, gives 9% of it. In grains of 100 nm, whose walls scatter every phonon, it is 9.53 W/(m K), or 52% as much.", "Any Born charges are our DFT code's, and the same programs solved the Boltzmann equation for both."], "run_times": {"this_calculation": ["phono3py and FourPhonon, phonon Boltzmann transport with three-phonon scattering and randomly sampled four-phonon processes, after a fit of force constants to given forces (3 atoms, 4,913 three-phonon q-points): 74 s on 16 vCPUs (Intel Xeon)."]}}], "notes_on_the_results": {"notes": ["The conductivity would be 4% higher without four-phonon scattering, and 2% lower in the relaxation-time approximation.", "Our own correction for the longest sound waves, which phono3py's mesh samples poorly, gives 9% of the conductivity.", "By the fitted force constants, the lowest optical mode at Γ is 187 cm⁻¹, with 52% of its kinetic energy on Nb and 48% on Sn; and the lowest mode of the waves that double the cell, at X, is 101 cm⁻¹, moving the atoms mostly across the wavevector, with 59% of its kinetic energy on Sn, 31% on Rh and 11% on Nb. A mode can be low because its atoms are heavy, so these shares needn't show which atom is held most loosely.", "A separate calculation of its harmonic spectrum, by frozen waves, found no imaginary mode at its own wavevectors.", "The remaining notes are on the crystal's structure and ground state.", "Learned potentials relaxed some other structures of this formula and put them higher, and DFT didn't calculate them, so one may still be lower."]}, "run_times": {"this_property": ["Our DFT code, r²SCAN single point, 76 runs: from 15 s (24 atoms, 12 k-points) to 36 s (27 atoms, 18 k-points) on 4 vCPUs (AMD EPYC), summing to 30 min.", "Our DFT code, r²SCAN single point, 6 runs (30 atoms): from 11 s (18 k-points) to 24 s (36 k-points) on 16 vCPUs (AMD EPYC), summing to 98 s.", "Our DFT code, r²SCAN DFPT permittivity and Born charges with their ground state (3 atoms, 7×7×7 k-mesh, further k-points of its own for the field's response): 12 s on 4 vCPUs (AMD EPYC).", "phono3py and FourPhonon, phonon Boltzmann transport with three-phonon scattering and randomly sampled four-phonon processes, after a fit of force constants to given forces (3 atoms, 4,913 three-phonon q-points): 74 s on 16 vCPUs (AMD EPYC)."]}}